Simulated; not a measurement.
{"formula": "BiMnO3", "space_group": "Cc", "property": "electric field gradients and quadrupole couplings", "method": {"name": "r²SCAN+U (U = 1.7 eV on Mn)", "program": "dft", "known_error": "In our tests on 74 crystals, none a known magnet or with a U, 83 quadrupole couplings lay typically 10% from the measured ones, but small ones can be far off, and in four salts with nearly degenerate d orbitals Fe's Mössbauer splittings were mostly 1.6 to 3 times too large."}, "notes": ["The gradients are for atoms at rest. Vzz is the tensor's principal value of largest size. A coupling is the size of eQVzz/h, for the isotope's tabulated quadrupole moment Q (Stone, IAEA, INDC(NDS)-0833, 2021, and for Bi arXiv:2503.19488). A site's number counts its element's sites in the structure's order. The gradients are calculated with harder PAW data than usual, which can change the gradients at elements other than Bi by about a tenth.", "Spin–orbit coupling is left out, which can move the gradients at and beside Bi. In our tests it moved some heavy elements' by next to nothing, and Bi's in Bi₂Se₃ by over half.", "The gradients are those of the magnetic state, whose order, uneven filling of the orbitals or slight distortion can give a site a gradient or an asymmetry that the structure's symmetry forbids. Where it makes a site's atoms differ, the largest is given. An NQR line leaves out the hyperfine field of that order, which would split it.", "The remaining notes are on the crystal's structure and ground state.", "A crystal with this formula and space group has been made, but this one began from another, predicted structure, and needn't have the same arrangement of atoms.", "r²SCAN+U can choose the wrong magnetic order, or give one to a crystal that really has none."], "caution": "Some of these results are doubtful; see the notes after them.", "values": {"sites": {"Bi": {"Vzz_1e21_V_per_m2": -27.6, "asymmetry": 0.06, "Vzz_axis": "at 39° to its shortest bond (to O)", "isotope": "209Bi", "quadrupole_coupling_size_MHz": 282, "highest_NQR_line_MHz": 47.0}, "Mn": {"Vzz_1e21_V_per_m2": 1.4, "asymmetry": 0.67, "isotope": "55Mn", "quadrupole_coupling_size_MHz": 11.2, "highest_NQR_line_MHz": 3.12}, "O1": {"Vzz_1e21_V_per_m2": -4.61, "asymmetry": 0.74, "isotope": "17O", "quadrupole_coupling_size_MHz": 2.85, "highest_NQR_line_MHz": 0.788}, "O2": {"Vzz_1e21_V_per_m2": -4.45, "asymmetry": 0.99, "isotope": "17O", "quadrupole_coupling_size_MHz": 2.75, "highest_NQR_line_MHz": 0.73}, "O3": {"Vzz_1e21_V_per_m2": -4.66, "asymmetry": 0.75, "isotope": "17O", "quadrupole_coupling_size_MHz": 2.88, "highest_NQR_line_MHz": 0.794}}}, "structure": {"cell": {"a": 9.673, "b": 5.57, "c": 5.66, "beta": 125.42}, "sites": [["Bi", "4a", 0, 0.249, 0], ["Mn", "4a", 0.2195, 0.2502, 0.6551], ["O", "4a", 0.1712, 0.0114, 0.8762], ["O", "4a", 0.237, 0.4616, 0.3632], ["O", "4a", 0.4669, 0.1846, 0.8668]], "relaxed_in": "r²SCAN+U (U = 1.7 eV on Mn)", "starting_structure": "a calculated one from the Alexandria database"}, "ground_state": {"method": "r²SCAN+U", "program": "dft", "energy_above_hull_meV_per_atom": 28, "magnetic_order": "ferromagnetic", "kind_of_order_is_decided_in_this_method": false}, "notes_on_the_results": {"notes": ["Among the atoms of Bi, Vzz lies along 2 different directions.", "By Löwdin's projections, Bi's p orbital along the axis of Vzz holds 0.60 electrons, and the two across it 0.53 each on average. These counts move charge from anions to cations, so they compare only between sites with like neighbours, and to about 0.03 electron. In our tests an imbalance of under 0.2 electron followed the gradient poorly.", "At Mn, O1, O2 and O3, a coarser mesh of k-points may change the gradient by up to a quarter, or by 0.04 × 10²¹ V/m² where it is small.", "Where the asymmetry is near 1, Vzz's sign and axis say little.", "The remaining notes are on the crystal's structure and ground state.", "Another structure of this formula, one from the Materials Project in space group C2/c, lies 6 meV per atom below the crystal.", "The electrons with a U may settle in several states, and this is the lowest that a search found in this cell.", "The crystal comes out as a metal with its U, which suits insulators: a U favours moments, and an order of charges or orbitals that would open a gap can be missed."]}, "run_times": {"this_property": ["r²SCAN+U single point with electric field gradients (10 atoms, 15×15×15 k-mesh, spin-polarised, 800 eV cutoff): 5.6 min on 32 vCPUs (Intel Xeon).", "r²SCAN+U single point with electric field gradients (10 atoms, 1,584 k-points, spin-polarised, 800 eV cutoff): 3.7 min on 16 vCPUs (Intel Xeon).", "r²SCAN+U single point (10 atoms, 9×9×9 k-mesh, spin-polarised): 78 s on 16 vCPUs (Intel Xeon).", "Together these used 4.3 vCPU-hours."]}}